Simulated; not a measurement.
{"formula": "CoFe3Sb2(PO4)6", "space_group": "R3", "property": "magnetic ground state among collinear orders", "method": {"name": "r²SCAN+U (U = 2.3 eV on Co and 2.5 eV on Fe)", "program": "dft", "known_error": "On oxides and halides with a U in our tests, it told rightly whether a magnet has a net moment or is an antiferromagnet in 158 of 184, missed measured ordered moments by 0.3 μB on average, and gave an order to 10 of 11 that really have none. Its competing phases and elements may have used any of our builds. Put on one zero, their energies agreed within 0.13 meV per atom in nine of ten, but about one magnetic run in fifty ended in another state."}, "notes": ["The moments are spins alone, and a site's is that within a sphere whose radius is about 0.4 of its atom's shortest bond.", "A label such as Fe1 counts that element's sites, in the structure's order.", "The values with spin–orbit coupling rest on a further run, with no atom moved and the spins started along c. All the others leave it out.", "In our tests on oxides, the gap in r²SCAN with a U missed measured ones by 0.5 eV on average, and was about as often too wide as too narrow."], "caution": "Some of these results are doubtful; see the notes after them.", "values": {"magnetic_order": "ferrimagnetic", "kind_of_order_is_decided_in_this_method": false, "net_moment_μB_per_formula_unit": 1.0, "magnetisation_T": 0.025, "site_moments_μB": {"Co": -2.97, "Fe1": 4.09, "Fe2": 3.93, "Fe3": -4.11, "O1": -0.14, "O2": 0.1, "O3": 0.06, "O4": -0.07, "O5": -0.06, "O6": 0.06}, "with_spin_orbit": {"sizes_of_spin_moments_μB": {"Co": 2.96, "Fe": {"from": 3.93, "to": 4.1}}, "net_spin_moment_μB_per_formula_unit": 1.0}, "without_it_on_the_same_k_points": {"sizes_of_spin_moments_μB": {"Co": 2.97, "Fe": {"from": 3.93, "to": 4.11}}, "net_spin_moment_μB_per_formula_unit": 1.0}, "list_of_orders": [{"order": "the ground state's order (spins opposed in all of the Co–Fe1 pairs at 4.33 Å, all of the Fe2–Fe3 pairs at 4.42 Å and none of the Co–Fe3 pairs at 4.98 Å)", "energy_meV_per_magnetic_atom": -18.1}, {"order": "spins opposed in none of the Co–Fe1 pairs at 4.33 Å, none of the Fe2–Fe3 pairs at 4.42 Å and all of the Co–Fe3 pairs at 4.98 Å", "energy_meV_per_magnetic_atom": -17.3}, {"order": "spins opposed in all of the Co–Fe1 pairs at 4.33 Å, all of the Fe2–Fe3 pairs at 4.42 Å and 1/3 of the Co–Fe3 pairs at 4.98 Å", "energy_meV_per_magnetic_atom": -12.8}, {"order": "Co opposed to Fe (spins opposed in all of the Co–Fe1 pairs at 4.33 Å, none of the Fe2–Fe3 pairs at 4.42 Å and all of the Co–Fe3 pairs at 4.98 Å)", "energy_meV_per_magnetic_atom": -9.7}, {"order": "parallel spins", "energy_meV_per_magnetic_atom": 0}]}, "structure": {"cell": {"a": 8.559, "c": 22.324}, "sites": [["Co", "3a", 0, 0, 0.0129], ["Fe", "3a", 0, 0, 0.207], ["Fe", "3a", 0, 0, 0.5097], ["Fe", "3a", 0, 0, 0.7075], ["Sb", "3a", 0, 0, 0.3716], ["Sb", "3a", 0, 0, 0.8775], ["P", "9b", 0.0016, 0.2906, 0.1025], ["P", "9b", -0.0008, 0.7081, 0.6033], ["O", "9b", 0.0422, 0.2174, 0.0453], ["O", "9b", 0.0221, 0.8137, 0.5457], ["O", "9b", -0.0047, 0.816, 0.2652], ["O", "9b", 0.0377, 0.1989, 0.7649], ["O", "9b", 0.149, 0.6894, 0.3261], ["O", "9b", 0.1338, 0.4747, 0.8261], ["O", "9b", 0.1653, 0.4937, 0.1038], ["O", "9b", 0.1864, 0.7091, 0.6074]], "relaxed_in": "r²SCAN+U (U = 2.3 eV on Co and 2.5 eV on Fe)", "starting_structure": "a calculated one from the Materials Project"}, "ground_state": {"method": "r²SCAN+U", "program": "dft", "energy_above_hull_meV_per_atom": 73}, "notes_on_the_results": {"notes": ["By their coarse meshes of k-points, the list's energies can be several meV off.", "The crystal's relaxation moved far from the starting structure.", "Spins are opposed in all of the Co–Fe1 pairs at 4.33 Å and in all of the Fe2–Fe3 pairs at 4.42 Å.", "This is the lowest state found from 33 collinear starts. The list's distances and energies, per Co or Fe atom, are from rougher runs with fewer k-points, on the structure relaxed from parallel spins. With the full k-points, and relaxed only where that promised a gain, this state lies 18.1 meV per Co or Fe atom below parallel spins. Relaxing this order promised next to no gain, so its structure is the one to which the parallel start relaxed. The list leaves out further states, from −11.8 up.", "The electrons with a U may settle in several states, and this is the lowest that a search found in this cell."]}}